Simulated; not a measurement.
{"formula": "CoMn2O6", "space_group": "Cmce", "property": "orbital make-up of the electronic states", "method": {"name": "r²SCAN+U+rVV10 (U = 2.3 eV on Co and 1.7 eV on Mn), with Löwdin's projections of the states", "program": "our DFT code", "known_error": "In our tests on eleven compounds of Cr to Ni, VASP's U, which acts on other orbitals than our DFT code's, gave the d states 1 to 9 points more of the valence edge, in one made the lowest empty state another band's, and moved the d states' centre up by up to 0.4 eV and the anion's p down by up to 0.6 in the five where those were compared, while another choice of orbitals often changes a share by 10 to 60% of itself."}, "notes": ["Our DFT code projects the states on free atoms' orbitals, made orthogonal by Löwdin's method, and our own script averages over energy, so counts and shares are approximate.", "A shell's centre is the mean energy of the middle 80% of its filled states, over all its element's atoms, and its marks are the means around their 10% and 90% points. Its count includes its share of the bonds, so a formally empty shell has one too.", "What a shell has below the lowest energy that is counted, as in the 2s bands of N, O and F, is left out, so its count can be short.", "Energies are from the valence-band top, and states are counted down to −12 eV. A shell may have gaps between its marks, so its centre is a mean and needn't be a level. Weight in a distant band can pull a mark far out, and the centre too.", "The U lowers the filled states of the shell that it acts on and raises the empty ones, so these figures depend on its size.", "The shares of the highest filled and the lowest empty state are means over any states that are degenerate with them. Those within 0.3 eV can differ, since a flatter band nearby can outweigh that state.", "The rest of the states lies in shells that aren't named, such as most elements' outer s, or in no orbital, as between the atoms. Most metals' empty p shells aren't projected on, so their neighbours' counts and shares take in part of that weight.", "The remaining notes are on the crystal's structure and ground state.", "In our tests on oxides, the gap in r²SCAN with a U missed measured ones by 0.5 eV on average, and was about as often too wide as too narrow.", "r²SCAN+U+rVV10 can choose the wrong magnetic order, or give one to a crystal that really has none."], "caution": "The crystal's structure or ground state is in some doubt; see the notes after the results.", "values": {"filled_shells": {"Co 3d": {"electrons_per_atom": 6.9, "centre_eV": -3.7, "lower_mark_eV": -5.9, "upper_mark_eV": -1.0}, "Mn 3d": {"electrons_per_atom": 4.8, "centre_eV": -3.88, "lower_mark_eV": -6.1, "upper_mark_eV": -1.4}, "O 2p": {"electrons_per_atom": 4.8, "centre_eV": -2.96, "lower_mark_eV": -5.6, "upper_mark_eV": -0.7}}, "shares_within_0.3_eV_of_the_valence_band_top_percent": {"O 2p": 86, "Mn 3d": 9, "Co 3d": 3, "the rest": 2}, "shares_within_0.3_eV_of_the_conduction_band_bottom_percent": {"Co 3d": 55, "O 2p": 32, "Mn 3d": 10, "the rest": 4}, "shares_of_the_highest_filled_state_percent": {"O 2p": 96, "Mn 3d": 2, "Co 3d": 1, "the rest": 1}, "shares_of_the_lowest_empty_state_percent": {"O 2p": 42, "Co 3d": 37, "Mn 3d": 14, "the rest": 7}, "other_spins_edge_below_the_valence_band_top_eV": 0.11, "other_spins_edge_above_the_conduction_band_bottom_eV": 0.19, "top_and_bottom_have_opposite_spins": false}, "structure": {"cell": {"a": 8.548, "b": 4.914, "c": 8.943}, "sites": [["Co", "4a", 0, 0, 0], ["Mn", "8d", 0.3334, 0, 0], ["O", "8f", 0, 0.1693, 0.3946], ["O", "16g", 0.1655, 0.1649, 0.1057]], "relaxed_in": "r²SCAN+U+rVV10 (U = 2.3 eV on Co and 1.7 eV on Mn)", "starting_structure": "a calculated one from the Alexandria database"}, "ground_state": {"method": "r²SCAN+U+rVV10", "program": "our DFT code", "energy_above_hull_meV_per_atom": 126, "magnetic_order": "ferromagnetic"}, "notes_on_the_results": {"notes": ["The remaining notes are on the crystal's structure and ground state.", "Another structure of this formula, one from the Materials Project in space group C2/m, lies 5 meV per atom below the crystal.", "The electrons with a U may settle in several states, and this is the lowest that a search found in this cell."]}, "run_times": {"this_property": ["Our DFT code, r²SCAN+U+rVV10 single point with density of states (18 atoms, 108 k-points, 1,183-point k-mesh for the density of states, spin-polarised): 52 s on 16 vCPUs (AMD EPYC)."]}}